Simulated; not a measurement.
{"formula": "LiAg2AsS4", "space_group": "I-42m", "property": "orbital make-up of the electronic states", "method": {"name": "r²SCAN, with Löwdin's projections of the states", "program": "our DFT code", "known_error": "In our tests on 61 crystals, our DFT code and VASP agreed within 0.05 eV on a centre and 1 point on a share nine times in ten, but another choice of orbitals often changes a share by 10 to 60% of itself, and typically moves a centre by 0.1 eV, or by 0.3 for an early metal's d and 0.7 for a metal's p."}, "notes": ["Our DFT code projects the states on free atoms' orbitals, made orthogonal by Löwdin's method, and our own script averages over energy, so counts and shares are approximate.", "A shell's centre is the mean energy of the middle 80% of its filled states, over all its element's atoms, and its marks are the means around their 10% and 90% points. Its count includes its share of the bonds, so a formally empty shell has one too.", "Energies are from the valence-band top, and states are counted down to −12 eV, or −17 for As 4s, As 4p and S 3p. A shell may have gaps between its marks, so its centre is a mean and needn't be a level. Weight in a distant band can pull a mark far out, and the centre too.", "The shares of the highest filled and the lowest empty state are means over any states that are degenerate with them. Those within 0.3 eV can differ, since a flatter band nearby can outweigh that state.", "The rest of the states lies in shells that aren't named, such as most elements' outer s, or in no orbital, as between the atoms. At the lowest empty state it is so large that the named shells are a poor description. Most metals' empty p shells aren't projected on, so their neighbours' counts and shares take in part of that weight.", "The remaining notes are on the crystal's structure and ground state.", "r²SCAN puts Cu's and Ag's filled d levels too high, so such a compound's gap is typically 0.6 to 1.1 eV too narrow, and can close."], "values": {"filled_shells": {"Ag 4d": {"electrons_per_atom": 9.8, "centre_eV": -3.1, "lower_mark_eV": -4.3, "upper_mark_eV": -1.1}, "As 4s": {"electrons_per_atom": 1.4, "centre_eV": -13.28, "lower_mark_eV": -15.8, "upper_mark_eV": -8.6}, "As 4p": {"electrons_per_atom": 2.7, "centre_eV": null, "lower_mark_eV": null, "upper_mark_eV": -3.3}, "S 3p": {"electrons_per_atom": 4.8, "centre_eV": -2.91, "lower_mark_eV": -5.8, "upper_mark_eV": -0.5}}, "shares_within_0.3_eV_of_the_valence_band_top_percent": {"S 3p": 68, "Ag 4d": 28, "As 4p": 1, "the rest": 3}, "shares_within_0.3_eV_of_the_conduction_band_bottom_percent": {"S 3p": 57, "As 4s": 23, "Ag 4d": 4, "the rest": 17}, "shares_of_the_highest_filled_state_percent": {"S 3p": 69, "Ag 4d": 29, "the rest": 2}, "shares_of_the_lowest_empty_state_percent": {"S 3p": 38, "As 4s": 18, "Ag 4d": 1, "the rest": 43}}, "structure": {"cell": {"a": 5.664, "c": 11.103}, "sites": [["Li", "2a", 0, 0, 0], ["Ag", "4d", 0, 0.5, 0.25], ["As", "2b", 0, 0, 0.5], ["S", "8i", 0.2255, 0.2255, 0.3879]], "relaxed_in": "r²SCAN", "starting_structure": "a calculated one from the Alexandria database"}, "ground_state": {"method": "r²SCAN", "program": "our DFT code", "energy_above_hull_meV_per_atom": 16, "magnetic_order": "none"}, "notes_on_the_results": {"notes": ["Part of As 4p lies far down, among the s bands, which pull its lower mark down to −13.2 eV, and can pull its centre too, which comes out at −7.21 eV, so neither is given as a value."]}, "run_times": {"this_property": ["Our DFT code, r²SCAN single point with density of states (8 atoms, 5×5×5 k-mesh, 11×11×11 k-mesh for the density of states): 24 s on 16 vCPUs (Intel Xeon)."]}}